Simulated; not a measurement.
{"title": "H₂O breaking the Ge–Ge back bond of (*Ge)(*Si)(*SiH)GeH, on Si₀.₅Ge₀.₅(100)-(2×1), with one H on each dimer atom, at site 5", "sort": "cleavage of a back bond", "process": "chemical etching, by neutral molecules or atoms in a vacuum, with no ions, light or solvent", "equation": "(*Ge)(*Si)(*SiH)GeH + H₂O(g) → (*Si)(*SiH)GeH(OH) + *GeH", "notation": "A star marks an atom that is bound to the rest of the solid, a dot a dangling bond, and (g) one molecule or atom in the gas.", "surface": "Si₀.₅Ge₀.₅(100)-(2×1), with one H on each dimer atom.", "molecules": ["H₂O, water"], "series": [{"series": "A molecule breaks one of a surface atom's bonds (the proton's relay: none; the surface: Si₀.₅Ge₀.₅(100)-(2×1), with one H on each dimer atom; the site: 5; the bond: to *Ge (a back bond); the atom's end groups: H; the atom's bonds to the solid: 3)", "what_changes": "the etchant", "here": "H₂O"}, {"series": "A molecule breaks one of a surface atom's bonds (the etchant: H₂O; the proton's relay: none; the surface: Si₀.₅Ge₀.₅(100)-(2×1), with one H on each dimer atom; the site: 5; the atom's end groups: H; the atom's bonds to the solid: 3; the kind of bond: one to the solid)", "what_changes": "the bond", "here": "to *Ge (a back bond)"}, {"series": "A molecule breaks one of a surface atom's bonds (the etchant: H₂O; the proton's relay: none; the surface: Si₀.₅Ge₀.₅(100)-(2×1), with one H on each dimer atom; the site: 5; the bond: to *Ge (a back bond); the atom's bonds to the solid: 3)", "what_changes": "the atom's end groups", "here": "H"}, {"series": "A molecule breaks one of a surface atom's bonds (the etchant: H₂O; the proton's relay: none; the atom's end groups: H; the atom's bonds to the solid: 3; the kind of bond: one to the solid)", "what_changes": "the surface and its site, and where an atom has unlike bonds the one that breaks", "here": "Si₀.₅Ge₀.₅(100)-(2×1), with one H on each dimer atom; site 5; (*Ge)(*Si)(*SiH)GeH; bond to *Ge (a back bond)"}], "method": {"slab": "The slab was cut from the bulk crystal, with 7 atomic layers and an H-capped back. The lowest 2 layers and their H are held. For this record DFT relaxed all but the 32 held atoms of the slab's 80 (Ge₂₈Si₂₈H₂₄), in a periodic cell of 11.07 by 11.07 Å at 90° (1.22 nm²) that is 25 Å high. The cell's sides and the held atoms' places were set beforehand, with our DFT code, another plane-wave PAW code.", "dft": "Plane-wave PAW DFT in VASP 6.6.1, with a cutoff of 500 eV, a 2×2 mesh of k-points shifted from Γ by 0.5 and 0.5 of a step, Gaussian smearing of 0.01 eV and a dipole correction. Each gas is one molecule in a box, at the same cutoff. The PAW datasets are VASP's Ge_GW, Ge_d, H_GW, O_GW_new and Si, whose projectors are applied in real space on slabs. Of an element's two, the one with the d shell as valence is for its atoms in the bonds that the search named, those that leave, those bound to N, O or F before the step, and a gas's. Structures were converged on r²SCAN+rVV10's own forces, to 0.03 eV/Å unless a doubt says otherwise, by our optimiser, in which a learned potential only chooses the next point. A few later relaxations took BFGS steps instead. Each energy is then a single point from a fresh start, with its total moment held at a whole number. Where a closed shell on a slab had orbitals that polarise easily, or a narrow gap, a start with opposed moments was tried too, and a triplet if that won, if the gap was narrow or, in r²SCAN+rVV10, if one atom had filled and empty levels close together. A molecule with a small gap was tried at other total moments. Other methods began from r²SCAN+rVV10's moments, and on a slab kept an open shell's total. The lowest state is given, and that search can miss a lower one. The values in HSE06-D3(BJ), rev-vdW-DF2 and RPBE are such single points on r²SCAN+rVV10's structures, and not those methods' own minima or saddles. RPBE has no dispersion term, so can put a state that dispersion binds, as it does a large adsorbed molecule, far too high. Short launches in RPBE start each run, seed its spins, and print the charges of r²SCAN+rVV10's orbitals, which they then hold still. Their energies and forces, of which VASP can warn, aren't used. HSE06's exact exchange is on VASP's coarser grid (PRECFOCK = Fast), which by an estimate puts about 1% of such cases off by 0.02 to 0.05 eV, or over 10% of a small value.", "search": "Paths were searched with the potential PET-MAD (PET-MAD-S 1.6, learned from r²SCAN without spin), with D3(BJ) added. From 1 choice of reacting atoms it relaxed 99 poses with the bonds half made, tried to climb from 5 of them to saddles, and drove the bonds from 10 other starts, and found 15 paths, repeats included. 2 of the lowest paths were then tried in DFT. The record gives one that runs downhill from the gas if there is one, and otherwise the lowest, preferring those without side reactions. Each saddle has a negative curvature in DFT, and was followed down on both sides. A lower path, or another reaction altogether, may exist. Any barrier between the gas and the path's start wasn't searched for in DFT. Beside those counts, a second search from 23 new starts, with another learned potential, offered DFT one further path. The lowest product was also sought by a second search, from new starts.", "clusters": "A value “on a cluster” is the slab's in HSE06-D3(BJ), plus the named method's less HSE06-D3(BJ)'s on H18Ge5OSi4, which is cut from each structure around the reacting atoms, with H on its 12 cut bonds. A gas is its own cluster. Those runs are PySCF's, all-electron and scalar-relativistic (X2C), with density fitting and no counterpoise correction. The functionals are in x2c-TZVPPall with added diffuse functions, and the VV10 and rVV10 terms are evaluated on densities that were converged without them. Whatever the cluster leaves out, such as most of a molecule's binding by dispersion, stays the hybrid's. As a test of the cut, the change from r²SCAN+rVV10 to HSE06-D3(BJ) in the barrier differs by 0.01 eV between cluster and slab, or 1% of that value. In six steps of deposition, ωB97M-V's values on a cluster lay a mean 0.07 eV (6%) from its values on the whole slab in our DFT code, mostly binding more, and 0.19 eV (25%) for one adsorption.", "zero_point_terms": "They are harmonic, from the vibrations of 13 atoms at and around the reacting bonds, with all the others held. DFT's are from central differences of 0.03 Å, which soften the turning of an X–H, so that a free H₂'s or HF's reads up to about 200i cm⁻¹. "}, "known_errors": ["Where 17 saddles from the same search were set against experiments, mostly for small molecules on silicon and metals, r²SCAN+rVV10's energy from the gas was off by 0.38 eV on average (70% of their mean size), and too low in 16. Against seven measured activation energies of eliminations from silanes, halodisilanes and germanes in the gas, r²SCAN+rVV10 with zero-point terms was off by 0.18 eV on average (8%), and missed our mark on the changes between like reactions (0.28 eV off, or about 100% of their mean size). On those molecules ωB97M-V (7%) and CCSD(T) (5%) met our marks. The highest step of one atom's removal didn't predict the measured activation energies of eight whole etches of Si and SiO₂, and missed our mark. Three of those, all by halogens or their atoms, had a stage for which no path to a stable product was found, and the other five were off by 0.8 eV on average (about 80%). These checks, and any counts of repeated searches, are from calculations in our DFT code, another code. The quickest 26 of 28 steps that were searched afresh in both codes had the same sort of outcome, though in one a search found only a part of the path. Their r²SCAN+rVV10 barriers and other energies differed by a mean 0.018 eV (under 2%), and by at most 0.05 eV but for two reaction energies (0.13 and 0.28 eV), whose searches probably found different products. The other 2 weren't compared.", "In a random 44 steps with a whole barrier, a harder search from another seed moved that by a mean 0.04 eV (3%), and lowered no highest saddle by over 0.05 eV, but in two it found only a barrier 0.3 or 0.5 eV (5 or 48%) higher. Of eight with a partial or stray path, it lowered one by 1.05 eV (75% of those barriers' mean). Of 11 with no barrier, it gave a saddle in one. ", "Energies are electronic ones, extrapolated to no smearing, with no zero-point, thermal or entropy terms and no spin–orbit coupling. They hold for this slab and coverage, and the slab's size wasn't varied for this case."], "doubts": ["The alloy is one random arrangement, with each layer half Ge and every dimer Si–Ge, whereas Ge gathers at a real face."], "reacting_bonds": {"mechanism_searched": "The reacting Ge atom gains OH, and the Ge atom from which it parts gains H.", "site_and_mechanism": "directly", "bonds_to_form": ["Ge54–O81", "Ge46–H82"], "bonds_to_break": ["O81–H82", "Ge54–Ge46"]}, "outcome": "One saddle was found on the path.", "values": [{"quantity": "barrier", "definition": "The energy of the saddle less that of the path's start.", "eV": {"r²SCAN+rVV10": 1.78, "HSE06-D3(BJ)": 1.9, "rev-vdW-DF2": 1.69, "RPBE": 1.81, "ωB97M-V on a cluster": 1.97}, "agreement": "The slab's 3 methods with dispersion span 0.21 eV, or 12% of r²SCAN+rVV10's value.", "zero_point_term_to_add_eV": {"r²SCAN+rVV10": -0.11}}, {"quantity": "saddle's energy from the gas", "definition": "The energy of the saddle less that of the reactants apart. It's negative where the saddle lies below the gas's level.", "eV": {"r²SCAN+rVV10": 1.52, "HSE06-D3(BJ)": 1.67, "rev-vdW-DF2": 1.47, "RPBE": 1.88, "ωB97M-V on a cluster": 1.72}, "agreement": "The slab's 3 methods with dispersion agree on the sign, and span 0.20 eV, or 13% of r²SCAN+rVV10's value. RPBE, without dispersion, has the same sign as r²SCAN+rVV10.", "zero_point_term_to_add_eV": {"r²SCAN+rVV10": -0.05}}, {"quantity": "reverse barrier", "definition": "The energy of the saddle less that of the path's end.", "eV": {"r²SCAN+rVV10": 0.68, "HSE06-D3(BJ)": 0.71, "rev-vdW-DF2": 0.62, "RPBE": 0.68, "ωB97M-V on a cluster": 0.86}, "agreement": "The slab's 3 methods with dispersion span 0.09 eV, or 13% of r²SCAN+rVV10's value.", "zero_point_term_to_add_eV": {"r²SCAN+rVV10": -0.04}}, {"quantity": "largest rise", "definition": "Each method's own largest rise from one state to a later one, between the reactants and the products, among the states that it calculated. In r²SCAN+rVV10 it's from the path's start to the saddle.", "eV": {"r²SCAN+rVV10": 1.78, "HSE06-D3(BJ)": 1.9, "rev-vdW-DF2": 1.69, "RPBE": 1.88, "ωB97M-V on a cluster": 1.97}, "agreement": "The slab's 3 methods with dispersion span 0.21 eV, or 12% of r²SCAN+rVV10's value.", "zero_point_term_to_add_eV": {"r²SCAN+rVV10": -0.11}}, {"quantity": "adsorption energy", "definition": "The energy of the path's start less that of the reactants apart. It's negative where the gas binds, before it reacts. Only places near the reacting sites were searched.", "eV": {"r²SCAN+rVV10": -0.26, "HSE06-D3(BJ)": -0.24, "rev-vdW-DF2": -0.23, "RPBE": 0.08, "ωB97M-V on a cluster": -0.25}, "agreement": "The slab's 3 methods with dispersion agree on the sign, and span 0.03 eV, or 12% of r²SCAN+rVV10's value. RPBE, without dispersion, has the opposite sign to r²SCAN+rVV10.", "zero_point_term_to_add_eV": {"r²SCAN+rVV10": 0.05}}, {"quantity": "reaction energy", "definition": "The energy of the path's end less that of the reactants apart. It's negative where the step releases energy. The product is the minimum in which this path ends, and may not be the lowest.", "eV": {"r²SCAN+rVV10": 0.83, "HSE06-D3(BJ)": 0.95, "rev-vdW-DF2": 0.85, "RPBE": 1.21, "ωB97M-V on a cluster": 0.86}, "agreement": "The slab's 3 methods with dispersion agree on the sign, and span 0.12 eV, or 14% of r²SCAN+rVV10's value. RPBE, without dispersion, has the same sign as r²SCAN+rVV10.", "zero_point_term_to_add_eV": {"r²SCAN+rVV10": -0.01}}, {"quantity": "reaction energy to the lowest product found", "definition": "The same equation's energy, to the lowest product found, which was built from another form of it by exchanging the places of unlike groups on one or two atoms, and relaxed by DFT. No path to that product was calculated. This case's series take this value. Its route or site: directly. In it Ge46 is bonded to H82, Si53, Ge33 and Ge38; Ge54 is bonded to H78, O81, Si55 and Si43; O81 is bonded to H83 and Ge54; H82 is bonded to Ge46.", "eV": {"r²SCAN+rVV10": 0.74, "HSE06-D3(BJ)": 0.87, "rev-vdW-DF2": 0.76, "RPBE": 1.17}, "agreement": "The slab's 3 methods with dispersion agree on the sign, and span 0.13 eV, or 18% of r²SCAN+rVV10's value. RPBE, without dispersion, has the same sign as r²SCAN+rVV10."}], "rate_constants": {"about": "log₁₀ of rates in s⁻¹ over one saddle at one site, by harmonic transition-state theory. Each takes its method's energies, and r²SCAN+rVV10's quantum vibrations of the atoms that the zero-point terms cover, with those under 50 cm⁻¹ raised to that. The spread is that of the methods with dispersion. It isn't the whole error, since tunnelling, other paths, anharmonic motion and the other atoms' entropy are left out. None is given where a barrier is too low for the theory, or from a molecule that the method binds by under 3kT. They haven't been checked against measurements, and aren't rates of growth or etching.", "tables": [{"of": "From the gas over the saddle. It's for a free site and an ideal gas at 1 Torr, and holds while adsorbed molecules mostly desorb again. None is given where they would mostly fill the site.", "rates": [{"celsius": 25, "log10_per_second": {"r²SCAN+rVV10": -22.2, "HSE06-D3(BJ)": -24.7, "rev-vdW-DF2": -21.3, "RPBE": -28.4, "ωB97M-V on a cluster": -25.6}, "spread_in_decades": 4.3}, {"celsius": 250, "log10_per_second": {"r²SCAN+rVV10": -11.7, "HSE06-D3(BJ)": -13.1, "rev-vdW-DF2": -11.2, "RPBE": -15.2, "ωB97M-V on a cluster": -13.6}, "spread_in_decades": 2.4}, {"celsius": 600, "log10_per_second": {"r²SCAN+rVV10": -5.9, "HSE06-D3(BJ)": -6.8, "rev-vdW-DF2": -5.6, "RPBE": -8.1, "ωB97M-V on a cluster": -7.1}, "spread_in_decades": 1.5}]}, {"of": "From the path's start over the saddle. The molecule can desorb instead, so this doesn't rank gases by how readily they react.", "rates": [{"celsius": 25, "log10_per_second": {"r²SCAN+rVV10": -16.6, "HSE06-D3(BJ)": -18.7, "rev-vdW-DF2": -15.2, "RPBE": null, "ωB97M-V on a cluster": -19.9}, "spread_in_decades": 4.7}, {"celsius": 250, "log10_per_second": {"r²SCAN+rVV10": -4.7, "HSE06-D3(BJ)": -5.9, "rev-vdW-DF2": -3.9, "RPBE": null, "ωB97M-V on a cluster": -6.6}, "spread_in_decades": 2.7}]}, {"of": "Backwards from the path's end over the saddle.", "rates": [{"celsius": 25, "log10_per_second": {"r²SCAN+rVV10": 1.4, "HSE06-D3(BJ)": 0.9, "rev-vdW-DF2": 2.5, "RPBE": 1.6, "ωB97M-V on a cluster": -1.5}, "spread_in_decades": 4.0}, {"celsius": 250, "log10_per_second": {"r²SCAN+rVV10": 6.1, "HSE06-D3(BJ)": 5.8, "rev-vdW-DF2": 6.8, "RPBE": 6.2, "ωB97M-V on a cluster": 4.5}, "spread_in_decades": 2.3}, {"celsius": 600, "log10_per_second": {"r²SCAN+rVV10": 8.6, "HSE06-D3(BJ)": 8.5, "rev-vdW-DF2": 9.0, "RPBE": 8.7, "ωB97M-V on a cluster": 7.6}, "spread_in_decades": 1.4}]}]}, "states": {"about": "All of these are r²SCAN+rVV10's, unless a key names another method. An atom's number is its place in the cell, and a bonded neighbour is any atom within about 1.3 times the sum of the covalent radii, which at a saddle can be a mere contact. Energies count from the surface before the step, with any arriving gas far away. An imaginary wavenumber is from DFT's curvature along a direction that the optimiser's model gave, so its size is roughly a lower limit. Stiff vibrations are the harmonic ones above 1300 cm⁻¹, of the atoms around the reacting bonds alone. A slab's gap and edges are those of the whole thin slab at its k-points, surface states and underside included, so they aren't the material's own. Those points omit Γ, so they can overstate even the slab's gap, and serve only to compare states. Where a molecule has no bound empty level, its LUMO is a state of its box. The dipole is the whole cell's, and is positive where its positive end is on top. Bader's charges are left out where their basins were doubtful, and on a slab with covalent bonds between like atoms, where their signs can mislead. Hirshfeld's are on another scale, and are usually several times smaller. ", "in_order": [{"state": "the surface before the step", "is": "a minimum", "lengths_Å": {"Ge54–Ge46": 2.44}, "stiff_vibrations_per_cm": [2058, 2155, 2160], "bonded_neighbours_Å": {"Ge46": "Si53 2.38, Ge38 2.44, Ge54 2.44, Ge33 2.46", "Ge54": "H78 1.54, Si43 2.40, Si55 2.46, Ge46 2.44"}, "hirshfeld_charges_e": {"Ge46": -0.01, "Ge54": 0.06}, "gap_eV": {"r²SCAN+rVV10": 1.68, "HSE06-D3(BJ)": 2.07}, "band_edges_from_the_vacuum_eV": {"r²SCAN+rVV10": {"highest_filled": -5.06, "lowest_empty": -3.38}, "HSE06-D3(BJ)": {"highest_filled": -5.26, "lowest_empty": -3.19}}, "dipole_e_Å": 0.01}, {"state": "the arriving gas", "is": "a molecule of H₂O", "lengths_Å": {"O81–H82": 0.96}, "stiff_vibrations_per_cm": [1629, 3778, 3882], "bonded_neighbours_Å": {"O81": "H82 0.96, H83 0.96", "H82": "O81 0.96"}, "hirshfeld_charges_e": {"O81": -0.31, "H82": 0.15}, "homo_lumo_gap_eV": {"r²SCAN+rVV10": 7.19, "HSE06-D3(BJ)": 7.95}}, {"state": "the path's start", "is": "a minimum", "energy_eV": -0.26, "lengths_Å": {"Ge54–O81": 3.62, "Ge46–H82": 3.87, "O81–H82": 0.96, "Ge54–Ge46": 2.44}, "stiff_vibrations_per_cm": [1631, 2069, 2153, 2173, 3722, 3814], "bonded_neighbours_Å": {"Ge46": "Si53 2.38, Ge54 2.44, Ge38 2.44, Ge33 2.46", "Ge54": "H78 1.54, Si43 2.40, Si55 2.46, Ge46 2.44", "O81": "H82 0.96, H83 0.97", "H82": "O81 0.96"}, "hirshfeld_charges_e": {"Ge46": 0.01, "Ge54": 0.06, "O81": -0.27, "H82": 0.13}, "gap_eV": {"r²SCAN+rVV10": 1.68, "HSE06-D3(BJ)": 2.07}, "dipole_e_Å": 0.05}, {"state": "the saddle", "is": "a saddle", "energy_eV": 1.52, "lengths_Å": {"Ge54–O81": 1.93, "Ge46–H82": 1.82, "O81–H82": 1.19, "Ge54–Ge46": 3.44}, "angles_deg": {"H82–O81–Ge54": 93, "Ge46–Ge54–O81": 60, "O81–H82–Ge46": 161, "Ge54–Ge46–H82": 39}, "imaginary_wavenumber_per_cm": 674, "stiff_vibrations_per_cm": [1329, 2036, 2143, 2152, 3692], "bonded_neighbours_Å": {"Ge46": "H82 1.82, Si53 2.38, Ge33 2.42, Ge38 2.44", "Ge54": "H78 1.55, O81 1.93, Si55 2.42, Si43 2.43", "O81": "H83 0.97, H82 1.19, Ge54 1.93", "H82": "O81 1.19, Ge46 1.82"}, "hirshfeld_charges_e": {"Ge46": -0.07, "Ge54": 0.21, "O81": -0.19, "H82": 0.03}, "gap_eV": {"r²SCAN+rVV10": 1.5, "HSE06-D3(BJ)": 1.9}, "dipole_e_Å": 0.17}, {"state": "the path's end", "is": "a minimum", "energy_eV": 0.83, "lengths_Å": {"Ge54–O81": 1.81, "Ge46–H82": 1.53, "O81–H82": 2.27, "Ge54–Ge46": 3.62}, "stiff_vibrations_per_cm": [1989, 2113, 2144, 2180, 3793], "bonded_neighbours_Å": {"Ge46": "H82 1.53, Si53 2.37, Ge33 2.41, Ge38 2.42", "Ge54": "H78 1.56, O81 1.81, Si55 2.43, Si43 2.47", "O81": "H83 0.96, Ge54 1.81", "H82": "Ge46 1.53"}, "hirshfeld_charges_e": {"Ge46": 0.04, "Ge54": 0.22, "O81": -0.31, "H82": -0.07}, "gap_eV": {"r²SCAN+rVV10": 1.78, "HSE06-D3(BJ)": 2.17}, "dipole_e_Å": 0.1}]}, "structures": {"about": "Positions in Å of the reacting groups and the atoms that hold them, with the vacuum along +z. The minima and saddles are r²SCAN+rVV10's. The slab is periodic in its plane, so two bonded atoms may be printed a cell apart.", "the path's start": "Ge33 2.72 5.50 12.63; Ge38 -0.01 8.31 12.38; Si43 4.08 9.77 13.85; Ge46 1.29 6.98 13.97; Si53 -0.54 6.05 15.17; Ge54 2.27 8.88 15.15; Si55 0.51 10.59 15.08; H78 2.67 8.57 16.59; O81 2.68 5.61 16.64; H82 2.55 4.67 16.80; H83 3.62 5.74 16.78", "the saddle": "Ge33 2.68 5.46 12.58; Ge38 0.08 8.31 12.45; Si43 4.08 9.84 13.90; Ge46 1.39 6.94 13.99; Si53 -0.51 6.01 15.08; Ge54 2.45 9.73 15.70; Si55 0.35 10.81 15.14; H78 3.02 10.44 16.95; O81 2.33 8.02 16.60; H82 2.13 7.44 15.58; H83 3.18 7.76 16.98", "the path's end": "Ge33 2.72 5.40 12.52; Ge38 0.02 8.35 12.38; Si43 4.06 9.83 13.99; Ge46 1.28 6.85 13.80; Si53 -0.49 6.05 15.15; Ge54 2.40 9.64 15.82; Si55 0.37 10.80 15.14; H78 2.99 10.54 16.94; O81 2.10 8.10 16.73; H82 2.34 7.70 14.50; H83 2.37 8.23 17.64"}, "run_times": ["search for the step's paths with the learned potential PET-MAD and D3(BJ) (83 atoms): 2,169 s on 16 vCPUs (AMD EPYC).", "starts for a second search with the learned potential PET-MAD and D3(BJ) (83 atoms): 263 s on 8 vCPUs (AMD EPYC).", "searches for saddles and their ends with a learned potential, and not DFT (83 atoms): 22 s on one shared H100.", "single points on a second search's paths with the learned potential PET-MAD and D3(BJ) (83 atoms): 25 s on 4 vCPUs (Intel Xeon).", "search for the lowest product with the learned potential PET-MAD and D3(BJ) (83 atoms): 327 s on 16 vCPUs (AMD EPYC).", "first guesses at the step's saddles with the learned potential PET-MAD and D3(BJ) (83 atoms): 340 s on 16 vCPUs (AMD EPYC).", "relaxations with a learned potential, and not DFT (83 atoms): 39 s on one shared H100.", "checks of the proposed structures with the learned potential PET-MAD and D3(BJ) (83 atoms): 16 s on 8 vCPUs (Intel Xeon).", "single points of a molecule or a capped cluster in HSE06-D3(BJ), ωB97M-V, r²SCAN+rVV10, in a triple-zeta basis, in PySCF, 4 runs (25 to 28 atoms): 239 to 344 s each on 16 vCPUs (AMD EPYC, Intel Xeon).", "single points of a molecule or a capped cluster in HSE06-D3(BJ), ωB97M-V, r²SCAN+rVV10, in a triple-zeta basis, in PySCF (3 atoms): 12 s on 8 vCPUs (AMD EPYC)."]}